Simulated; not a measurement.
{"formula": "MgZnSe2", "space_group": "Pna2_1", "property": "lattice thermal conductivity", "of": {"temperature_K": 600}, "method": {"name": "the phonons' Boltzmann equation with three-phonon, four-phonon and isotope scattering, and wave-like tunnelling between branches, on forces from r²SCAN+rVV10", "program": "The DFT code, phono3py 4.13 and FourPhonon 1.3, with our own scripts for the force constants", "known_error": "In our tests near 300 K, some in PBEsol, crystals that were too anharmonic for this method or had imaginary modes came out at 0.3 to 4 times the measured value."}, "notes": ["Mg and Zn are ordered here on sites with like surroundings, over which a real sample may mix them at random. The conductivity is the ordered model's. Scattering by disorder is left out, so the disordered alloy's may be several times lower, above all where it mixes unlike masses.", "An element's sites are numbered in the order in which the structure lists them.", "Wavevectors q are in the reciprocal axes of the conventional cell.", "The remaining notes are on the crystal's structure and ground state.", "The gap in r²SCAN+rVV10 is typically 20 to 30% too narrow, by our tests."], "caution": "Some of these results are doubtful; see the notes after them.", "values": {"conductivity_W_per_m_K": null}, "structure": {"cell": {"a": 7.081, "b": 8.201, "c": 6.677}, "sites": [["Mg", "4a", 0.0867, 0.1235, 0], ["Zn", "4a", 0.0802, 0.6258, 0.0021], ["Se", "4a", 0.0743, 0.6182, 0.3691], ["Se", "4a", 0.0912, 0.1324, 0.3847]], "relaxed_in": "r²SCAN+rVV10", "starting_structure": "a calculated one from the Alexandria database"}, "ground_state": {"method": "r²SCAN+rVV10", "program": "dft", "energy_above_hull_meV_per_atom": 24, "magnetic_order": "none"}, "notes_on_the_results": {"notes": ["The conductivity isn't settled, since in displacements as large as thermal motion's at 600 K the cubic forces are 31.1% of the harmonic ones, and we trust force constants of the lattice at rest only up to 30%. Its phonons' widths are on average 2.5% of their frequencies. The fitted force constants give no imaginary phonon.", "The solution itself came to 4.93 W/(m K), as a mean over directions. That and the figures below may be far off, and count as no values. In our tests, crystals that were too anharmonic mostly came out at 0.4 to 0.9 times their measured conductivities, but CuI at 4 times. The force constants were fitted to the forces in 86 randomly displaced supercells, with Born charges found by perturbation theory with r²SCAN.", "By direction, the solution came to 4.69 W/(m K) along a, 4.91 along b and 5.19 along c.", "The heat capacity is 1.68 MJ/(m³ K). In displacements as large as classical thermal motion's, the cubic forces are 31% of the harmonic ones. The strongest bonds set that figure, which says little of a loosely held atom. Over all the modes, most of which carry little heat, the phonons' widths are on average 2.5% of their frequencies, and would be 1.1% without four-phonon scattering. Four-phonon collisions make 25% of the scattering of those that carry the heat.", "Half of the heat is carried by phonons below 38 cm⁻¹, and nine tenths below 90, in a spectrum that reaches 324 and whose widest gap runs from 225 to 273. Half is carried by free paths of over 65 nm, in modes that hold 0.85% of the heat capacity. Half is carried by phonons that are faster than 2.1 km/s, and half by those that live longer than 28 ps. These medians follow whichever modes still carry the heat, so more scattering can raise them.", "By frequency, 54% of the heat is carried below 40 cm⁻¹, and from there, in steps of 20 cm⁻¹, the shares are 23, 9, 7 and 3%, with 4% above 120. By branch, counted from the lowest at each wavevector, the first 6 carry 25, 25, 23, 3, 2 and 2%, and the other 42 together 20%.", "These are the 8 modes with the largest shares of the heat on this mesh of 441 wavevectors, each with its number of equivalent wavevectors, its frequency, speed and lifetime, and their joint share: branch 3 at q = (0, 1/7, 0), ×2, 26 cm⁻¹, 4.4 km/s, 100 ps, 3.6%; branch 3 at q = (0, 1/7, 1/9), ×4, 35 cm⁻¹, 4.3 km/s, 50 ps, 2.9%; branch 3 at q = (1/7, 1/7, 1/9), ×8, 46 cm⁻¹, 4.1 km/s, 28 ps, 2.8%; branch 3 at q = (0, 0, 1/9), ×2, 28 cm⁻¹, 4.9 km/s, 66 ps, 2.7%; branch 3 at q = (1/7, 0, 0), ×2, 30 cm⁻¹, 4.4 km/s, 60 ps, 2.5%; branch 3 at q = (1/7, 0, 1/9), ×4, 38 cm⁻¹, 4.2 km/s, 41 ps, 2.5%; branch 2 at q = (1/7, 1/7, 1/9), ×8, 24 cm⁻¹, 2.4 km/s, 69 ps, 2.3%; branch 3 at q = (1/7, 1/7, 0), ×4, 40 cm⁻¹, 4.2 km/s, 37 ps, 2.2%. The modes nearest Γ also stand for the longer waves that the mesh misses, so their shares, and those of the lowest frequencies, depend on the mesh. The four-phonon rates are sampled at random, so the lifetime and share of a mode that is scattered mostly that way can be far off.", "It would be 37% higher without four-phonon scattering, 2% higher with one isotope of each element, and 1% lower by relaxation times, which treat every collision as resisting the flow. Tunnelling between modes gives 4% of it, or 0.21 W/(m K), which is left out of the shares of the heat above. Our own correction for the longest sound waves, which phono3py's mesh samples poorly, gives 13% of the conductivity. In grains of 100 nm, whose walls scatter every phonon, it is 2.92 W/(m K), or 59% as much. That includes 0.21 W/(m K) of tunnelling, which was calculated again with the walls' scattering added to the modes' widths. Of the heat in those grains, tunnelling aside, half is carried below 51 cm⁻¹ and nine tenths below 108, and the lowest three branches carry 56%. With tunnelling, the conductivity within such a grain is 2.79 W/(m K) along a, 2.88 along b and 3.08 along c. Tunnelling isn't calculated again for the mean values without four-phonon scattering and with one isotope of each element, but is held at 0.21 W/(m K).", "By the fitted force constants, the lowest optical mode at Γ is 53 cm⁻¹, moving the atoms mostly along b, with 60% of its kinetic energy on Se (31% on Se1 and 29% on Se2) and 30% on Zn; and the lowest mode of the waves that double the cell, at q = (1/2, 0, 0), is 42 cm⁻¹, moving the atoms mostly along b, with 62% of its kinetic energy on Se (33% on Se2 and 29% on Se1) and 28% on Zn. A mode can be low because its atoms are heavy, so these shares needn't show which atom is held most loosely.", "A separate calculation of its harmonic spectrum, by frozen waves, found no imaginary mode at its own wavevectors."]}, "run_times": {"this_property": ["Drawing of randomly displaced supercells: 2 s on 4 vCPUs (AMD EPYC).", "r²SCAN+rVV10 single point, 90 runs: from 10 s (64 atoms, 4 k-points) to 52 s (80 atoms, 9 k-points) on 16 vCPUs, summing to 37 min.", "r²SCAN DFPT permittivity and Born charges with their ground state (16 atoms, 48 k-points, further k-points of its own for the field's response): 79 s on 16 vCPUs (AMD EPYC).", "phono3py and FourPhonon, phonon Boltzmann transport with three-phonon scattering and randomly sampled four-phonon processes, after a fit of force constants to given forces (16 atoms, 441 three-phonon q-points): 3.4 min on 16 vCPUs (AMD EPYC).", "Together these used 11 vCPU-hours."]}}